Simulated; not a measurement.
{"material": "amorphous C₅₃H₄₀Si₇ at 1.831 g/cm³", "family": "covalent amorphous films", "design": {"base": "C", "second": "H", "second_percent": 40, "third": "Si", "third_percent": 7, "fourth": null, "fourth_percent": 0, "packing": 76}, "nominal_atomic_percent": {"C": 53.0, "H": 40.0, "Si": 7.0}, "method": "One cell of this glass, which learned potentials quenched from the melt and DFT then relaxed. One cell's values scatter about the glass's. Springs hindered gas molecules from forming while it was hot, and where there is Si they also hinder any O from bonding to C or H. The density is an input. So fast a quench leaves far more dangling bonds than a real film has, and the composition may really crystallise or unmix. VASP then calculated the cells in r²SCAN+rVV10 at one k-point, without spin. A cell counts as relaxed if no force is over 0.15 eV/Å. A learned potential proposes how the ions follow a strain or a field, and directions in which it slides are pinned. That can leave one cell's modulus a fifth too high. The moduli are Voigt's averages, an upper bound. Neighbours are counted within 0.4 Å of the sum of their covalent radii but not across four-membered rings, and their means are over the atoms other than hydrogen. The mean bond length averages each kind of bond's median, and leaves out bonds to hydrogen. The formation energy is from the elements' crystals and molecules, whose runs had their own cutoff and k-meshes, with no correction. The electrons' responses are plain r²SCAN's. The spectrum is of independent electrons on a finer mesh, with the empty bands raised by HSE06's shift. The index is at 633 nm, from ε∞ in a finite field, with that spectrum's dispersion. A defect's absorption can pull a cell's index below √ε∞.", "check_against_measurements": {"summary": "Against measurements on deposited films, at their measured densities, this method's mean error, and its root-mean-square error in a change, were: Young's modulus 15% high and 31% (9 cases, and 4 with no value); index 31% high and 76% (10 cases, and 7 with no value); dielectric constant κ 4% low and 23% (13 cases, and 1 with no value). Over amorphous materials of all sorts, they were 1% high and 2% for 50 bond lengths, and 1% high and 13% for 53 coordination numbers. The index did no better than predicting no change. No formation energy or thermal conductivity was compared.", "properties": {"Young's modulus": {"bar": "missed, with an error in a change of 31%, against a bar of 22% and 143% for predicting no change", "least_change_taken_as_resolved": "37%"}, "dielectric constant κ": {"bar": "missed, with an error in a change of 23%, against a bar of 15% and 40% for predicting no change", "least_change_taken_as_resolved": "27%"}, "mean bond length": {"bar": "missed, with an error in a change of 2.7% among films, against a bar of 2% and 22% for predicting no change", "least_change_taken_as_resolved": "4%"}, "mean coordination number": {"bar": "missed, with an error in a change of 13% (15% among films), against a bar of 10% and 69% for predicting no change", "least_change_taken_as_resolved": "17%"}}, "failed": {"refractive index": "an error in a change of 76%, against a bar of 3.5% and 18% for predicting no change"}}, "atoms_in_the_cell": {"C": 75, "H": 56, "Si": 10}, "density_g_per_cm3": 1.831, "youngs_modulus_gpa": 78.406, "mean_coordination": 3.482, "mean_bond_length_angstrom": 1.602, "formation_energy_ev_per_atom": 0.166, "pressure_gpa": 4.13, "bulk_modulus_gpa": 65.501, "shear_modulus_gpa": 30.145, "failures": [], "structure_from_the_learned_potential": {"cubic_cell_side_angstrom": 10.394, "positions_angstrom": {"C": [[4.205, 0.699, 3.193], [0.19, 10.185, 4.273], [2.128, 6.16, 9.136], [3.921, 1.879, 10.143], [9.682, 9.977, 6.449], [3.172, 1.768, 3.393], [9.491, 8.119, 4.906], [4.371, 7.105, 4.757], [1.271, 2.365, 4.875], [9.667, 3.899, 2.184], [10.077, 8.909, 3.919], [0.501, 9.334, 1.686], [6.649, 1.515, 1.51], [0.748, 5.269, 0.645], [5.812, 3.487, 8.357], [5.322, 0.379, 5.353], [2.244, 8.402, 7.237], [6.696, 5.63, 0.681], [6.988, 8.797, 0.237], [1.82, 8.547, 8.584], [7.979, 0.069, 8.1], [6.808, 1.763, 0.147], [2.996, 2.892, 0.393], [1.232, 10.393, 2.134], [10.305, 8.415, 2.589], [10.051, 7.082, 2.192], [6.011, 2.522, 2.237], [9.236, 7.724, 7.393], [2.529, 6.536, 3.141], [1.921, 1.49, 3.908], [1.674, 5.634, 3.901], [4.484, 8.659, 0.088], [6.077, 2.376, 3.727], [9.435, 8.614, 6.21], [1.152, 0.39, 3.456], [2.465, 9.673, 6.593], [4.677, 9.492, 4.944], [1.537, 7.445, 9.384], [5.298, 3.621, 1.476], [0.257, 4.07, 1.174], [5.947, 4.977, 1.848], [1.776, 5.101, 10.055], [0.368, 9.061, 0.265], [7.18, 2.886, 8.003], [3.529, 7.344, 3.627], [3.299, 3.207, 3.018], [7.05, 7.229, 6.29], [9.24, 0.197, 7.67], [0.068, 4.719, 7.214], [4.974, 8.196, 5.377], [5.6, 0.949, 3.964], [7.014, 0.251, 2.106], [7.976, 3.303, 7.003], [7.725, 9.606, 1.32], [2.074, 7.219, 6.522], [9.097, 6.299, 3.066], [0.18, 1.832, 5.708], [3.985, 9.699, 3.727], [7.91, 6.963, 7.471], [5.944, 7.966, 6.442], [0.302, 6.64, 0.987], [5.756, 6.58, 10.358], [7.469, 6.653, 4.964], [5.735, 7.977, 0.596], [4.598, 2.869, 7.612], [10.255, 0.413, 5.499], [0.728, 7.643, 0.099], [2.343, 3.808, 9.733], [6.582, 0.011, 3.343], [9.07, 4.804, 3.004], [4.641, 5.714, 5.204], [8.958, 6.76, 4.566], [3.729, 3.606, 1.608], [3.506, 8.643, 3.042], [2.712, 0.479, 7.236]], "H": [[7.569, 6.183, 1.024], [9.389, 2.864, 2.369], [2.139, 6.847, 2.184], [5.983, 6.674, 9.295], [4.505, 8.716, 9.393], [7.102, 4.856, 0.021], [5.667, 7.862, 1.684], [6.854, 9.498, 3.87], [5.234, 5.187, 4.453], [2.297, 3.593, 3.101], [7.115, 2.45, 4.077], [2.179, 5.095, 4.696], [3.594, 8.093, 0.35], [1.866, 0.544, 1.445], [4.768, 2.858, 6.532], [3.422, 4.654, 1.527], [7.752, 8.12, 10.233], [2.995, 8.775, 2.108], [8.073, 5.891, 7.598], [1.33, 3.433, 4.742], [4.138, 1.081, 0.453], [9.514, 6.029, 5.152], [5.845, 4.567, 8.18], [6.723, 9.462, 9.813], [9.845, 5.261, 6.501], [6.227, 0.271, 5.951], [4.372, 9.67, 0.469], [7.613, 4.061, 6.303], [6.633, 4.807, 2.674], [5.173, 5.683, 6.149], [7.212, 5.589, 4.945], [1.123, 4.948, 3.27], [7.26, 9.822, 7.596], [8.411, 4.361, 3.744], [8.157, 8.902, 2.026], [3.733, 5.136, 5.336], [5.186, 5.679, 2.204], [9.714, 9.199, 10.356], [6.875, 7.114, 4.173], [2.162, 7.343, 5.459], [8.119, 6.607, 2.652], [10.08, 7.042, 7.39], [5.141, 0.218, 8.433], [4.618, 1.011, 5.889], [4.745, 6.161, 0.018], [9.352, 8.317, 8.294], [2.197, 9.706, 5.545], [5.491, 3.107, 4.277], [4.466, 0.619, 2.139], [3.902, 3.801, 3.703], [9.99, 4.962, 8.178], [5.732, 8.396, 7.416], [8.557, 10.106, 0.825], [7.388, 7.302, 8.359], [3.216, 6.261, 8.984], [0.92, 6.254, 4.401]], "Si": [[1.767, 5.592, 7.335], [1.074, 2.642, 0.264], [1.9, 1.994, 6.695], [1.318, 10.091, 9.344], [7.832, 1.542, 9.173], [5.539, 2.928, 10.136], [4.04, 1.195, 8.384], [10.192, 1.475, 8.861], [2.913, 3.682, 7.888], [9.816, 2.934, 7.042]]}}, "structure_relaxed_by_dft": {"cubic_cell_side_angstrom": 10.394, "positions_angstrom": {"C": [[4.179, 0.687, 3.175], [0.16, 10.225, 4.285], [2.15, 6.199, 9.155], [3.883, 1.859, 10.123], [9.769, 9.958, 6.511], [3.154, 1.777, 3.381], [9.484, 8.14, 4.919], [4.313, 7.101, 4.801], [1.221, 2.44, 4.845], [9.671, 3.908, 2.208], [10.052, 8.944, 3.922], [0.448, 9.373, 1.687], [6.628, 1.491, 1.483], [0.737, 5.298, 0.64], [5.827, 3.492, 8.341], [5.332, 0.375, 5.335], [2.269, 8.446, 7.238], [6.727, 5.584, 0.669], [7.012, 8.737, 0.218], [1.868, 8.6, 8.594], [8.074, 0.026, 8.152], [6.781, 1.73, 0.116], [2.957, 2.857, 0.41], [1.163, 0.06, 2.127], [10.275, 8.455, 2.591], [10.041, 7.097, 2.191], [6.004, 2.496, 2.218], [9.274, 7.683, 7.386], [2.532, 6.489, 3.124], [1.898, 1.537, 3.888], [1.642, 5.614, 3.891], [4.507, 8.622, 0.152], [6.077, 2.346, 3.719], [9.48, 8.605, 6.23], [1.103, 0.446, 3.452], [2.453, 9.713, 6.549], [4.657, 9.492, 4.945], [1.577, 7.489, 9.415], [5.29, 3.613, 1.459], [0.269, 4.082, 1.198], [5.96, 4.959, 1.843], [1.772, 5.134, 10.063], [0.357, 9.085, 0.261], [7.187, 2.873, 8.0], [3.495, 7.334, 3.652], [3.318, 3.226, 3.033], [7.038, 7.251, 6.303], [9.365, 0.13, 7.771], [0.115, 4.729, 7.193], [4.945, 8.201, 5.395], [5.588, 0.932, 3.942], [7.003, 0.218, 2.074], [8.015, 3.329, 7.038], [7.728, 9.579, 1.293], [2.105, 7.254, 6.537], [9.081, 6.314, 3.071], [0.203, 1.834, 5.754], [3.939, 9.702, 3.737], [7.903, 7.011, 7.491], [5.923, 7.983, 6.456], [0.292, 6.662, 0.993], [5.784, 6.53, 10.338], [7.448, 6.668, 4.976], [5.767, 7.917, 0.605], [4.612, 2.888, 7.601], [10.273, 0.423, 5.539], [0.73, 7.671, 0.091], [2.349, 3.84, 9.715], [6.556, 10.366, 3.305], [9.064, 4.813, 3.025], [4.603, 5.707, 5.249], [8.942, 6.782, 4.577], [3.72, 3.599, 1.609], [3.448, 8.631, 3.066], [2.765, 0.548, 7.097]], "H": [[7.606, 6.147, 0.996], [9.403, 2.869, 2.413], [2.182, 6.754, 2.135], [6.016, 6.641, 9.275], [4.505, 8.712, 9.455], [7.136, 4.798, 0.021], [5.739, 7.783, 1.699], [6.771, 9.422, 3.798], [5.242, 5.204, 4.514], [2.327, 3.635, 3.143], [7.125, 2.414, 4.06], [2.117, 5.077, 4.71], [3.615, 8.057, 0.425], [1.806, 0.604, 1.439], [4.774, 2.859, 6.516], [3.425, 4.656, 1.526], [7.792, 8.053, 10.248], [2.92, 8.749, 2.133], [8.015, 5.932, 7.666], [1.096, 3.49, 4.616], [4.104, 1.043, 0.418], [9.486, 6.05, 5.179], [5.872, 4.578, 8.179], [6.744, 9.372, 9.764], [9.94, 5.201, 6.389], [6.245, 0.251, 5.921], [4.426, 9.628, 0.566], [7.68, 4.126, 6.362], [6.633, 4.777, 2.683], [5.113, 5.693, 6.21], [7.191, 5.6, 4.965], [1.098, 4.93, 3.248], [7.366, 9.832, 7.564], [8.414, 4.375, 3.783], [8.152, 8.878, 2.01], [3.71, 5.096, 5.347], [5.211, 5.681, 2.194], [9.719, 9.228, 10.291], [6.849, 7.13, 4.182], [2.062, 7.381, 5.467], [8.102, 6.622, 2.651], [10.059, 6.937, 7.305], [5.118, 0.198, 8.434], [4.634, 1.009, 5.882], [4.77, 6.104, 10.377], [9.473, 8.215, 8.314], [2.135, 9.687, 5.512], [5.508, 3.084, 4.281], [4.438, 0.583, 2.12], [3.965, 3.819, 3.686], [9.969, 5.042, 8.104], [5.708, 8.419, 7.433], [8.563, 10.083, 0.8], [7.394, 7.419, 8.361], [3.242, 6.291, 9.034], [0.885, 6.258, 4.347]], "Si": [[1.795, 5.635, 7.353], [1.069, 2.711, 0.267], [1.983, 2.086, 6.558], [1.318, 10.113, 9.377], [7.842, 1.518, 9.169], [5.515, 2.912, 10.12], [4.022, 1.194, 8.356], [10.216, 1.539, 8.949], [2.932, 3.709, 7.881], [9.858, 2.938, 7.112]]}}, "run_times": ["melt and quenches on learned NEPs in LAMMPS, and an anneal on PET-MAD-S 1.6, 6 runs (139 to 141 atoms): 4,783 to 10,554 s each on 4 vCPUs (AMD EPYC, Intel Xeon).", "r²SCAN+rVV10 relaxation in VASP, 6 runs (139 to 141 atoms): 584 to 1,939 s each on 16 vCPUs (AMD EPYC, Intel Xeon).", "r²SCAN response to a field in VASP (140 atoms): 2,443 s on 16 vCPUs (AMD EPYC).", "r²SCAN+rVV10 force constants in VASP (140 atoms): 961 s on 16 vCPUs (AMD EPYC).", "r²SCAN+rVV10 elastic constants in VASP, 6 runs (139 to 141 atoms): 720 to 1,662 s each on 16 vCPUs (AMD EPYC, Intel Xeon).", "HSE06 levels in VASP, 4 runs (139 to 140 atoms): 95 to 707 s each on 16 vCPUs (AMD EPYC, Intel Xeon).", "r²SCAN optical spectrum in VASP, 4 runs (139 to 140 atoms): 504 to 3,592 s each on 16 vCPUs (AMD EPYC).", "r²SCAN response to a field in VASP, with no result, 3 runs: 52 to 112 s each on 16 vCPUs (AMD EPYC)."]}